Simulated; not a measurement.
{"formula": "Zn2GeSiAs4", "space_group": "I-4", "property": "refractive index and optical absorption", "method": {"name": "r²SCAN by independent particles, moved to HSE06's gap, without excitons, local fields, phonons or spin–orbit coupling", "program": "dft", "known_error": "In our tests on 54 crystals with direct gaps over 1.2 eV, it missed the refractive index measured below the gap by 3% on average, while Abbe numbers were about a quarter too high, and absorption near the edge was often only half the measured."}, "notes": ["The onsets share the error of HSE06's gap. In our tests on 150 semiconductors to which it gave 1 to 4 eV, HSE06 missed the measured gap by 0.3 eV on average, and was up to about 1 eV too narrow in ionic ones."], "caution": "Some of these results are doubtful; see the notes after them.", "structure": {"cell": {"a": 5.64, "c": 11.06}, "sites": [["Zn", "2a", 0, 0, 0], ["Zn", "2c", 0, 0.5, 0.25], ["Ge", "2b", 0, 0, 0.5], ["Si", "2d", 0, 0.5, 0.75], ["As", "8g", 0.2431, 0.256, 0.6276]], "relaxed_in": "r²SCAN", "starting_structure": "a calculated one from the Open Quantum Materials Database"}, "values": {"refractive_index_at_long_wavelengths": 3.33, "electronic_permittivity": 11.1, "refractive_index_at_589_nm": 4.05, "refractive_index_at_589_nm_by_polarisation": {"across c": 4.0, "along c": 4.14}, "birefringence_at_long_wavelengths": 0.031, "birefringence_at_589_nm": 0.146, "abbe_number": null, "onset_of_direct_absorption_at_1_per_μm_eV": 1.63, "onset_above_band_gap_eV": 0.22, "onset_of_direct_absorption_at_10_per_μm_eV": 2.38, "direct_absorption_at_589_nm_per_μm": 4.2, "efficiency_of_an_ideal_solar_cell_0.5_μm_thick_by_direct_absorption_percent": 25.2}, "ground_state": {"method": "r²SCAN", "program": "dft", "energy_above_hull_meV_per_atom": 0, "magnetic_order": "none"}, "notes_on_the_results": {"notes": ["Every transition is moved up by 0.43 eV, which makes the least direct gap 1.52 eV, as in HSE06. The band gap in HSE06 is 1.41 eV, and without phonons nothing is absorbed between the two.", "The transition across r²SCAN's least direct gap, at Γ, is allowed: its Kane energy 2|p|²/m is 4.8 eV, as a mean over polarisations (0.00 across c and 14 along c). Another strong transition lies only 0.09 eV higher, and isn't counted.", "Some polarisation reaches 1 per μm at 1.56 eV, and at 1.64 eV all of them do, a spread of 0.08 eV. By axis, it is first reached at 1.64 eV across c and 1.56 eV along c.", "Up to 9 eV, the mean ε₂, smoothed, has peaks of 12 at 2.8 eV and 18 at 4.8 eV.", "Light of 589 nm lies above the direct gap, so the index there is the real part of a complex one, which we haven't tested and which can change fast with the wavelength. The mean index rises by 0.6905 from 656 to 486 nm, for an Abbe number of 4.4, which doesn't count, since the crystal absorbs at or near those wavelengths.", "Sunlight (AM1.5G) offers 32.5 mA/cm² above the band gap of 1.41 eV, of which a film 500 nm thick on a mirror, with no reflection at its front, absorbs 24.8. With only the radiative loss of a perfect absorber with that gap, a film's efficiency would be 25.2%.", "Spin–orbit coupling, which is left out, narrows the band gap by 0.07 eV, and may move the onsets by as much.", "The remaining notes are on the crystal's structure and ground state.", "At its size, the gap in r²SCAN is typically 20 to 40% too narrow, by our tests, and can be under half the real one."]}, "run_times": {"this_property": ["HSE06 single point with band energies (8 atoms, 5×5×5 k-mesh, bands at 2 k-points): 46 s on 16 vCPUs (AMD EPYC).", "r²SCAN single point with independent-particle optics, 2 runs (8 atoms, 5×5×5 k-mesh): 10 s (1 k-point for the optics, 13 empty bands) and 82 s (34 empty bands) on 4 vCPUs (AMD EPYC).", "Together these used 18 vCPU-minutes."]}}